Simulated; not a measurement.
{"formula": "NaCeAgSe3", "space_group": "P2_1/m", "property": "refractive index and optical absorption", "method": {"name": "r²SCAN+rVV10 by independent particles, moved to HSE06's gap, without excitons, local fields, phonons or spin–orbit coupling", "program": "dft", "known_error": "In our tests on 54 crystals with direct gaps over 1.2 eV, it missed the refractive index measured below the gap by 3% on average, while Abbe numbers were about a quarter too high, and absorption near the edge was often only half the measured."}, "notes": ["The onsets share the error of HSE06's gap. In our three tests on gaps that end in an empty f level, HSE06 without spin–orbit coupling lay 0 to 1.1 eV above the measured optical gap.", "Coordinates of k are in the reciprocal axes of the conventional cell.", "The remaining notes are on the crystal's structure and ground state.", "r²SCAN leaves the 4f electron of trivalent Ce at the Fermi level, which can make an insulator a metal. A partly filled 4f shell has several states in r²SCAN, and a calculation can end in one that is up to 0.1 eV per atom above the lowest.", "r²SCAN+rVV10 puts Cu's and Ag's filled d levels too high, so such a compound's gap is typically 0.6 to 1.1 eV too narrow, and can close."], "caution": "Some of these results are doubtful; see the notes after them.", "values": {"refractive_index_at_long_wavelengths": 2.85, "electronic_permittivity": 8.12, "refractive_index_at_589_nm": 3.39, "refractive_index_at_589_nm_by_polarisation": {"at 14° from c": 3.08, "at 27° from a": 3.5, "along b": 3.58}, "birefringence_at_long_wavelengths": 0.269, "birefringence_at_589_nm": 0.499, "abbe_number": null, "onset_of_direct_absorption_at_1_per_μm_eV": 1.12, "onset_above_band_gap_eV": 0.15, "onset_of_direct_absorption_at_10_per_μm_eV": 1.86, "direct_absorption_at_589_nm_per_μm": 18, "efficiency_of_an_ideal_solar_cell_0.5_μm_thick_by_direct_absorption_percent": 25.7}, "structure": {"cell": {"a": 7.665, "b": 4.202, "c": 9.766, "beta": 103.32}, "sites": [["Na", "2e", 0.2635, 0.25, 0.3062], ["Ag", "2e", 0.0844, 0.25, 0.5867], ["Ce", "2e", 0.6989, 0.25, 0.1595], ["Se", "2e", 0.0549, 0.25, 0.848], ["Se", "2e", 0.5652, 0.25, 0.8556], ["Se", "2e", 0.7163, 0.25, 0.4532]], "relaxed_in": "r²SCAN+rVV10", "starting_structure": "a calculated one from the Alexandria database"}, "ground_state": {"method": "r²SCAN+rVV10", "program": "dft", "energy_above_hull_meV_per_atom": 45, "magnetic_order": "none"}, "notes_on_the_results": {"notes": ["Every transition is moved up by 0.75 eV, which makes the least direct gap 1.09 eV, as in HSE06. The band gap in HSE06 is 0.97 eV, and without phonons nothing is absorbed between the two.", "The transition across r²SCAN+rVV10's least direct gap, at the zone-boundary point k = (0, 0, 0.5), is weak: its Kane energy 2|p|²/m is 0.01 eV, as a mean over polarisations. The first transition at that point whose mean Kane energy is 1 eV or more lies 2.31 eV higher.", "Some polarisation reaches 1 per μm at 1.09 eV, and at 1.52 eV all of them do, a spread of 0.43 eV. The first polarisation lies along b and the last at 19° from a, 90° apart.", "Up to 8 eV, the mean ε₂, smoothed by 0.1 eV, has peaks of 6.9 at 2.4 eV, 6.6 at 4.7 eV and 7.5 at 7.3 eV.", "Light of 589 nm lies above the direct gap, so the index there is the real part of a complex one, which we haven't tested and which can change fast with the wavelength. The mean index doesn't rise from 656 nm to 486, where it is 3.40 and 2.83, so it has no Abbe number.", "Sunlight (AM1.5G) offers 50.0 mA/cm² above the band gap of 0.97 eV, of which a film 500 nm thick on a mirror, with no reflection at its front, absorbs 41.3 by direct transitions. With only the radiative loss of a perfect absorber with that gap, a film's efficiency would be 25.7%. That is as uncertain as the absorption near the edge.", "The shift exceeds the gap that it corrects, so the strength of the absorption near the edge is uncertain. r²SCAN+rVV10 misplaces the f levels of Ce, so the transitions from or to them are unreliable.", "Spin–orbit coupling, which is left out, narrows the least direct gap by 0.13 eV, and may move the onsets by as much.", "The remaining notes are on the crystal's structure and ground state.", "The crystal's relaxation moved far from the starting structure.", "Its Ce comes out tetravalent, with no moment, which is doubtful in a compound without N, O, F or Cl: in our tests Ce was trivalent in all 30 such compounds that had a gap and a measured structure, though most of their formulas ask for that. So the real crystal, if it exists, may have moments on Ce, and then a narrower gap or none, whatever the method's usual error."]}, "run_times": {"this_property": ["HSE06 single point with band energies (12 atoms, 48 k-points, bands at 4 k-points): 4.7 min on 16 vCPUs (Intel Xeon).", "HSE06 single point (12 atoms, 48 k-points): 2.0 min on 16 vCPUs (Intel Xeon).", "r²SCAN+rVV10 single point with independent-particle optics (12 atoms, 120 k-points, 60-point k-mesh for the optics, 168 bands, k·p interpolation between the k-points): 34 s on 16 vCPUs (Intel Xeon).", "r²SCAN+rVV10 single point with independent-particle optics (12 atoms, 120 k-points, 1 k-point for the optics, 40 empty bands): 30 s on 16 vCPUs (Intel Xeon).", "Together these used 2.1 vCPU-hours."]}}